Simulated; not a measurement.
{"formula": "TlAuCl4", "space_group": "C2/c", "property": "lattice thermal conductivity", "of": {"temperature_K": 300}, "method": {"name": "the phonons' Boltzmann equation with three-phonon, four-phonon and isotope scattering, and wave-like tunnelling between branches, on forces from r²SCAN+rVV10", "program": "The DFT code, phono3py 4.13 and FourPhonon 1.3, with our own scripts for the force constants", "known_error": "In our tests near 300 K, some in PBEsol, crystals that were too anharmonic for this method or had imaginary modes came out at 0.3 to 4 times the measured value."}, "notes": ["An element's sites are numbered in the order in which the structure lists them.", "Wavevectors q are in the reciprocal axes of the conventional cell.", "The vibrations are calculated without spin–orbit coupling, which can shift them with such heavy atoms.", "The remaining notes are on the crystal's structure and ground state.", "In our tests on compounds of Rh, Ir, Pd, Pt or Au with oxygen or a halogen, the gap in r²SCAN+rVV10 was typically 30 to 50% narrower than HSE06's, which may itself be too wide."], "caution": "Some of these results are doubtful; see the notes after them.", "values": {"conductivity_W_per_m_K": null}, "structure": {"cell": {"a": 11.974, "b": 5.681, "c": 9.704, "beta": 100.42}, "sites": [["Tl", "4e", 0, 0.2348, 0.25], ["Au", "4c", 0.25, 0.25, 0], ["Cl", "8f", 0.0569, 0.2568, 0.9276], ["Cl", "8f", 0.2307, 0.0571, 0.6495]], "relaxed_in": "r²SCAN+rVV10", "starting_structure": "a measured one from the Crystallography Open Database"}, "ground_state": {"method": "r²SCAN+rVV10", "program": "dft", "energy_above_hull_meV_per_atom": 0, "magnetic_order": "none"}, "notes_on_the_results": {"notes": ["The conductivity isn't settled, since at 300 K the calculated widths of its phonons are on average 8.3% of their frequencies, and we trust this perturbation theory only up to 8%. The fitted force constants give no imaginary phonon.", "The solution itself came to 0.35 W/(m K), as a mean over directions. That and the figures below may be far off, and count as no values. In our tests, crystals that were too anharmonic mostly came out at 0.4 to 0.9 times their measured conductivities, but CuI at 4 times. The force constants were fitted to the forces in 118 randomly displaced supercells, with Born charges found by perturbation theory with r²SCAN.", "By direction, the solution came to 0.38 W/(m K) along a, 0.37 along b and 0.32 along c.", "The heat capacity is 1.44 MJ/(m³ K). In displacements as large as classical thermal motion's, the cubic forces are 19% of the harmonic ones. The strongest bonds set that figure, which says little of a loosely held atom. Over all the modes, most of which carry little heat, the phonons' widths are on average 8.3% of their frequencies. Four-phonon collisions make 25% of the scattering of those that carry the heat.", "Half of the heat is carried by phonons below 21 cm⁻¹, and nine tenths below 83, in a spectrum that reaches 359 and whose widest gap runs from 183 to 309. Half is carried by free paths of over 3.9 nm, in modes that hold 1.6% of the heat capacity. Half is carried by phonons that are faster than 1.0 km/s, and half by those that live longer than 3.7 ps. These medians follow whichever modes still carry the heat, so more scattering can raise them.", "By frequency, in steps of 20 cm⁻¹ from zero, the shares of the heat are 48, 29, 9, 4, 5 and 3%, with 4% above 120. By branch, counted from the lowest at each wavevector, the first 6 carry 21, 22, 22, 5, 4 and 2%, and the other 30 together 24%.", "These are the 8 modes with the largest shares of the heat on this mesh of 770 wavevectors, each with its number of equivalent wavevectors, its frequency, speed and lifetime, and their joint share: branch 3 at q = (0, 0, 1/7), ×2, 11 cm⁻¹, 2.1 km/s, 31 ps, 3.5%; branch 3 at q = (0, 1/11, 1/7), ×4, 18 cm⁻¹, 2.3 km/s, 11 ps, 2.6%; branch 3 at q = (0, 1/11, 0), ×2, 11 cm⁻¹, 2.0 km/s, 22 ps, 2.5%; branch 3 at q = (1/5, 1/11, −1/7), ×4, 20 cm⁻¹, 2.2 km/s, 8.0 ps, 1.8%; branch 1 at q = (0, 0, 1/7), ×2, 5 cm⁻¹, 1.1 km/s, 58 ps, 1.7%; branch 3 at q = (1/5, 0, 0), ×2, 13 cm⁻¹, 2.2 km/s, 10.0 ps, 1.4%; branch 3 at q = (1/5, 0, −1/7), ×2, 15 cm⁻¹, 2.1 km/s, 12 ps, 1.3%; branch 3 at q = (1/5, 1/11, 0), ×4, 16 cm⁻¹, 1.8 km/s, 8.1 ps, 1.3%. The modes nearest Γ also stand for the longer waves that the mesh misses, so their shares, and those of the lowest frequencies, depend on the mesh. The four-phonon rates are sampled at random, so the lifetime and share of a mode that is scattered mostly that way can be far off.", "It would be 23% higher without four-phonon scattering, 1% higher with one isotope of each element, and the same by relaxation times, which treat every collision as resisting the flow. Tunnelling between modes gives 37% of it, or 0.13 W/(m K), which is left out of the shares of the heat above. Our own correction for the longest sound waves, which phono3py's mesh samples poorly, gives 7% of the conductivity. In grains of 100 nm, whose walls scatter every phonon, it is 0.33 W/(m K), or 94% as much. That includes 0.13 W/(m K) of tunnelling, which was calculated again with the walls' scattering added to the modes' widths. Of the heat in those grains, tunnelling aside, half is carried below 22 cm⁻¹ and nine tenths below 86, and the lowest three branches carry 61%. With tunnelling, the conductivity within such a grain is 0.36 W/(m K) along a, 0.35 along b and 0.29 along c. Tunnelling isn't calculated again for the mean values without four-phonon scattering and with one isotope of each element, but is held at 0.13 W/(m K).", "By the fitted force constants, the lowest optical mode at Γ is 28 cm⁻¹, moving the atoms mostly along a, with 98% of its kinetic energy on Tl; and the lowest mode of the waves that double the cell, at q = (0, 0, 1/2), is 15 cm⁻¹, moving the atoms mostly along a, with 43% of its kinetic energy on Tl, 33% on Au and 24% on Cl (13% on Cl1 and 12% on Cl2). Under 40 cm⁻¹ the fit can be off by tens of cm⁻¹, and can hide a weak instability. A mode can be low because its atoms are heavy, so these shares needn't show which atom is held most loosely.", "At 300 K its phonons are strongly damped. Heat then also shifts their frequencies, which is left out, and can change the value by a third or more.", "A separate calculation of its harmonic spectrum, by frozen waves, found no imaginary mode at its own wavevectors."]}, "run_times": {"this_property": ["Drawing of randomly displaced supercells: 2 s on 4 vCPUs (AMD EPYC).", "r²SCAN+rVV10 single point, 122 runs: from 6 s (48 atoms, 6 k-points) to 24 s (60 atoms, 12 k-points) on 16 vCPUs (AMD EPYC), summing to 27 min.", "r²SCAN DFPT permittivity and Born charges with their ground state (12 atoms, 50 k-points, further k-points of its own for the field's response): 16 s on 16 vCPUs (AMD EPYC).", "phono3py and FourPhonon, phonon Boltzmann transport with three-phonon scattering and randomly sampled four-phonon processes, after a fit of force constants to given forces (12 atoms, 770 three-phonon q-points): 6.5 min on 16 vCPUs (AMD EPYC).", "Together these used 9.1 vCPU-hours."]}}